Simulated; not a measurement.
{"property": "capture of carriers at a defect's level", "host": "wurtzite GaN", "formula": "GaN", "space_group": "P6_3mc", "defect": "K on a site of Ga", "symbol": "K_Ga", "level": "(0/-1)", "series": ["Capture at the levels of K_Ga in wurtzite GaN", "Capture at the (0/-1) level of K_Ga in wurtzite GaN, alone and with a neighbouring defect", "Capture at the (0/-1) level of defects on a site of Ga in wurtzite GaN", "Capture at the (0/-1) level of K on a cation's site, in several hosts"], "method": "Every value is calculated by DFT, and not measured, in our plane-wave PAW DFT code. Each is under its method's name: the screened hybrid HSE06; DD-r²SCAN, which is r²SCAN with a share of 1/ε∞ = 0.184 of unscreened exact exchange; the middle-range hybrid HISS; or plain r²SCAN, whose gap is too narrow. The cell has 156 sites, on r²SCAN's lattice, with one mean-value k-point and smooth cutoffs centred on 480 eV (HSE06 and HISS) and 510 eV (DD-r²SCAN and r²SCAN). Each charge's start came from a search of many sites, shapes and spins in r²SCAN and HSE06. HSE06 relaxed those starts. To find two states that a downhill path joins, one charge's structure is then given the other charge and relaxed. Each method relaxed both states at those spins, and followed each along the line through the minima, with closed shells kept unpolarised. Lower electronic states were searched for at both minima's structures, and not at the other points. The points take a looser SCF tolerance than the default, which moved a test's energy by under 0.2 meV. Where the carrier leaves its orbital on the defect, the difference of the two curves is extended as a straight line. Levels have Kumagai and Oba's correction (Phys. Rev. B 89, 195205), and count from that method's own band edges. The ions beyond the cell are added, as a second vibration that a point charge displaces, to the relaxation energies, Huang–Rhys factors, light, barriers and cross-sections. Cross-sections follow Alkauskas, Yan and Van de Walle (Phys. Rev. B 90, 075202), on each method's anharmonic curves. All take HSE06's electron–phonon coupling with the bands within 26 meV of the edge, uncorrected for the cell's charge, and a point charge's Sommerfeld factor at HSE06's harmonic mean mass. That analysis is by our own code. There is no spin–orbit coupling, dispersion term, vibrational entropy or narrowing of the gap by vibrations.", "lab_check": {"result": "This kind missed most of the marks that were set before it was compared with measurements. Only its levels passed. The figures are HSE06's, mostly for Si, Ge and GaN, and no gate oxide or silicon nitride was checked.", "levels": "Passed in HSE06 and DD-r²SCAN, and missed in the other two. 55 of 57 were found, and missed by 0.13 eV on average (10% of the gap), and by up to 0.67. DD-r²SCAN's missed by 0.13, HISS's by 0.18 and r²SCAN's by 0.28. Differences within a host missed by 0.14 eV, which is 90% of their mean size, though those over 0.2 eV had the right sign in 93% of pairs. The only three in oxides (Ga₂O₃ and ZnO) were all about 0.4 eV too shallow (34 to 71% of their depth). HSE06's gaps of GaN and AlN are 8% too narrow, and the other hybrids' 5 to 16% too wide. Oxides' gaps may be further off.", "relaxation_energies": "Missed. 20 were too large by 0.17 eV on average (53% of the measured mean), as an offset and not a factor, and the other hybrids' were larger still. In GaN about 0.07 eV of that comes from how the measured ones are defined. Changes within a host were good to 28%, and those over 0.1 eV had the right sign in 96% of pairs. Ten phonon energies were 37% too low, largely as they leave out the ions beyond the cell.", "light": "Missed. All 16 energies were too low, by 0.45 eV on average (17%; DD-r²SCAN's missed by 12% and HISS's by 11%) and by up to 1.3 in ZnO, though changes over 0.2 eV within a host all had the right sign. Ten widths in GaN were within 11% on average, but their order was unreliable.", "cross_sections": "Missed badly. 30 of 44 got a value. The 16 that release under three times their relaxation energy were off by a median factor of 10, and by up to 10⁵. The other 14 were off by a median factor of about 6,000, and by up to 10¹⁰ or more, nearly all too low, as were all 7 at attractive centres.", "barriers": "Missed. The cross-sections' own had a value for only 11, which missed by 0.02 eV on average, or as much as their size. Of the 16 classical barriers on the curves, 8 were under 0.1 eV, and the rest were 0.12 to 2.3 eV. So a high barrier or a small cross-section here doesn't show that the real capture is slow."}, "known_error": "A random sample, of 69 levels of 25 defects, was repeated in HSE06 in a cell about twice as large, at one k-point. In gaps over 2 eV the levels moved by 0.3% of the gap on average, the relaxation energies by 1.5% of their mean and the barriers by 5% of theirs. In narrower gaps those were 1.3%, 7% and 27%, the last mostly in a few cases. Cross-sections typically moved under twofold, but at worst by over 10⁵ (in Ge). By the later, fuller set of those repeats, about one in nine distances between the minima, and one in seven Huang–Rhys factors, moved by 10% or more. Searching 26 crossings in all coordinates changed their barriers by about 20% of their mean, and lowered 5 by over 0.1 eV. In a small cell, VASP's HSE06 repeated 172 sums of the two relaxation energies to 0.3% of their mean in the wider gaps, and to 0.5% in the narrower. In one more it ended in another electronic state, and was 55% higher. A barrier that rests on an extended curve is rough. Searching 47 defects again, with three times the random moves, found a state that was over 0.1 eV lower at 5 of their 154 stable charges (3%), all in oxides.", "definitions": "Q is the mass-weighted distance along the straight line from the higher charge's minimum (x = 0) to the lower's (x = 1). A charge's relaxation energy is its energy at the other's structure above its own minimum. Its phonon energy is from the cell's curvature along Q about that minimum, and its Huang–Rhys factor counts the phonons in its relaxation. A barrier on the curves is the least classical energy at which the two states meet, with the carrier at its band's edge. Tunnelling or a crossing off the line can make a real activation energy far lower, and a repulsive centre's field adds to it. Marcus's is (released − λ)²/4λ, for the mean relaxation energy λ, where the two are within twofold. A capture is inverted if it releases more than the final charge's relaxation energy. Light's energies are vertical ones, between the level and that band's edge. They're given where they lie in the gap and both charges keep the carrier on the defect, and don't show that it glows. A width is at half height, for a Gaussian. It takes one vibration along the line for all those in the cell, and so is narrower than they would give wherever soft and stiff ones both take part. A cross-section is for direct capture by many phonons alone, into one final structure, and is the coefficient over √(3kT/m), with the density-of-states mass. It leaves out capture through excited or hydrogen-like states, other vibrations, Auger capture and light, so a real one can be far larger. The carrier is taken to be in its band, though many oxides trap holes by themselves. A host's atom between the sites, with an empty site beside it, has sometimes just swung aside by about 1 Å, with its bonds whole. A small v is a vacancy.", "notes_with_values_in_HSE06_unless_they_name_another_method": ["Some of these results are doubtful; see the notes after them."], "band_gap_eV": {"HSE06": 3.21, "DD-r²SCAN": 3.69, "HISS": 4.06, "r²SCAN": 2.36}, "level_above_valence_band_eV": {"HSE06": 1.17, "DD-r²SCAN": 1.47, "HISS": 1.59, "r²SCAN": 0.71}, "distance_between_the_minima_u½Å": {"HSE06": 2.12, "DD-r²SCAN": 2.16, "HISS": 2.15, "r²SCAN": 1.75}, "longest_move_of_an_atom_Å": {"HSE06": 0.17, "DD-r²SCAN": 0.17, "HISS": 0.16, "r²SCAN": 0.15}, "part_of_each_relaxation_energy_from_ions_beyond_the_cell_eV": 0.14, "states": [{"charge": 0, "net_spin_μB": 2, "structure_in_HSE06": "One K lies on a 4-fold site of Ga, with 5 N at 2.35 to 3.05 Å.", "relaxation_energy_eV": {"HSE06": 0.58, "DD-r²SCAN": 0.65, "HISS": 0.74, "r²SCAN": 0.32}, "phonon_energy_meV": {"HSE06": 30, "DD-r²SCAN": 30, "HISS": 32, "r²SCAN": 26}, "Huang_Rhys_factor": {"HSE06": 16.0, "DD-r²SCAN": 18.0, "HISS": 20.0, "r²SCAN": 8.4}}, {"charge": -1, "net_spin_μB": 1, "structure_in_HSE06": "One K lies on a 4-fold site of Ga, with 5 N at 2.32 to 3.12 Å.", "relaxation_energy_eV": {"HSE06": 0.62, "DD-r²SCAN": 0.69, "HISS": 0.77, "r²SCAN": 0.35}, "phonon_energy_meV": {"HSE06": 32, "DD-r²SCAN": 33, "HISS": 35, "r²SCAN": 29}, "Huang_Rhys_factor": {"HSE06": 16.0, "DD-r²SCAN": 18.0, "HISS": 20.0, "r²SCAN": 8.7}}], "electron_capture": {"reaction": "K_Ga(0) + e⁻ → K_Ga(-1)", "centre": "neutral", "energy_released_eV": {"HSE06": 2.05, "DD-r²SCAN": 2.22, "HISS": 2.47, "r²SCAN": 1.65}, "barrier_rests_on_an_extended_curve_in": "HSE06, DD-r²SCAN and HISS", "barrier_on_the_curves_eV": {"HSE06": "0.7 to 1.7, by where the extension begins"}, "Marcus's_barrier_eV": {"HSE06": 0.87, "DD-r²SCAN": 0.89, "HISS": 0.97, "r²SCAN": 1.3}, "emitted_light_eV": {"HSE06": 1.43, "DD-r²SCAN": 1.52, "HISS": 1.7, "r²SCAN": 1.3}, "its_width_at_0_K_eV": {"DD-r²SCAN": 0.39, "HISS": 0.43, "r²SCAN": 0.3}, "absorbed_light_that_frees_the_carrier_eV": {"HSE06": 2.63, "DD-r²SCAN": 2.87, "HISS": 3.2, "r²SCAN": 1.97}, "doubts_on_the_cross_section": "The coupling was taken at a minimum beyond the stretch over which the curves follow one orbital, so it may be another orbital's. The coupling is that of one of several orbitals of nearly the same energy, so the carrier's own may differ.", "direct_multiphonon_cross_section_at_300_K_cm²": {"DD-r²SCAN": 3.2e-24, "HISS": "under 1e-24", "r²SCAN": "under 1e-24"}, "in_HSE06": {"coupling_eV_per_u½Å": 0.0056, "coupling_taken_at": "K_Ga(-1)", "Sommerfeld_factor_at_300_K": 1.0}}, "hole_capture": {"reaction": "K_Ga(-1) + h⁺ → K_Ga(0)", "centre": "attractive", "energy_released_eV": {"HSE06": 1.17, "DD-r²SCAN": 1.47, "HISS": 1.59, "r²SCAN": 0.71}, "barrier_rests_on_an_extended_curve_in": "HSE06, DD-r²SCAN, HISS and r²SCAN", "barrier_on_the_curves_eV": {"HSE06": "0.1 to 0.3, by where the extension begins"}, "Marcus's_barrier_eV": {"HSE06": 0.13, "DD-r²SCAN": 0.24, "HISS": 0.23, "r²SCAN": 0.11}, "emitted_light_eV": {"HSE06": 0.58, "DD-r²SCAN": 0.82, "HISS": 0.85, "r²SCAN": 0.4}, "its_width_at_0_K_eV": {"DD-r²SCAN": 0.38, "HISS": 0.42, "r²SCAN": 0.29}, "absorbed_light_that_frees_the_carrier_eV": {"HSE06": 1.78, "DD-r²SCAN": 2.17, "HISS": 2.36, "r²SCAN": 1.06}, "doubts_on_the_cross_section": "The coupling was taken at a minimum beyond the stretch over which the curves follow one orbital, so it may be another orbital's. An attractive centre often captures much faster through its hydrogen-like states.", "direct_multiphonon_cross_section_at_300_K_cm²": {"DD-r²SCAN": 4.6e-17, "HISS": 8.6e-17, "r²SCAN": 1.6e-15}, "its_range_among_the_hybrids_in_decades": 0.3, "in_HSE06": {"coupling_eV_per_u½Å": 0.015, "coupling_taken_at": "K_Ga(0)", "Sommerfeld_factor_at_300_K": 12.0}}, "agreement_between_methods": {"the_level_lies": {"in the gap's lower half": "HSE06, DD-r²SCAN, HISS and r²SCAN"}, "the_lower_barrier_on_the_curves_is": {"the hole's": "DD-r²SCAN, HISS and r²SCAN"}, "the_electron's_capture_is": {"inverted": "HSE06, DD-r²SCAN, HISS and r²SCAN"}, "the_hole's_capture_is": {"inverted": "HSE06, DD-r²SCAN, HISS and r²SCAN"}, "range_of_λ_among_the_hybrids_as_percent_of_its_mean": 23}, "atoms_in_HSE06": {"orbital_that_takes_the_carrier": "By Löwdin's projections at x = 0.5 and one k-point, which can make like atoms differ, it has 68% on N1 (mostly p), and 4% on the half of the atoms that is furthest from the defect.", "bonds_and_near_distances_that_change_most_Å_from_0_to_-1": ["Ga1–N1 1.960 → 1.861", "Ga2–N1 1.941 → 1.857", "Ga3–N1 1.938 → 1.855", "N5–K1 3.051 → 3.119", "N1–K1 2.348 → 2.395", "N5–Ga1 1.948 → 1.990"], "columns": "atom | place at x = 0, in Å from the defect's middle | move to x = 1, in Å | moments at x = 0 and 1, in μB | Bader charges likewise", "nearest_atoms": ["K1 | 0.00 0.00 0.00 | -0.14 -0.07 0.06 | 0.11 0.06 | 0.75 0.73", "N1 | 2.02 0.99 -0.68 | -0.10 -0.06 0.04 | 0.73 0.01 | -1.25 -1.71", "N2 | -2.02 0.99 -0.68 | -0.03 0.02 -0.02 | 0.73 0.72 | -1.25 -1.25", "N3 | 0.00 -2.31 -0.61 | 0.00 -0.05 -0.02 | 0.02 0.01 | -1.70 -1.71", "N4 | 0.00 -0.17 2.40 | 0.00 0.00 0.06 | 0.01 0.01 | -1.71 -1.72", "N5 | 0.00 -0.16 -3.05 | 0.00 0.00 -0.01 | 0.02 0.01 | -1.67 -1.68", "Ga1 | 1.65 0.78 -2.59 | 0.01 0.00 0.12 | 0.02 0.00 | 1.68 1.68", "Ga2 | 1.65 2.70 0.16 | 0.01 -0.10 -0.04 | 0.02 0.00 | 1.68 1.68", "Ga3 | 3.30 -0.20 0.16 | -0.07 0.06 -0.04 | 0.02 0.00 | 1.68 1.69", "N6 | 4.83 0.76 -0.52 | 0.02 -0.01 0.01 | 0.04 0.00 | -1.67 -1.69"]}, "curves_in_HSE06": {"columns": "x | Q in u½Å | the cell's energy in eV above its own minimum, of K_Ga(0) | of K_Ga(-1). Brackets mark a point that the curve leaves out, as one charge's electrons are changing their state there or before it, and a dash one that wasn't obtained.", "points": ["-2.43 | -5.15 | 2.583 | –", "-1.75 | -3.72 | 1.388 | –", "-1.13 | -2.40 | 0.592 | –", "-0.54 | -1.15 | 0.139 | (0.688)", "0.00 | 0.00 | 0.000 | (0.476)", "0.25 | 0.53 | 0.030 | 0.291", "0.50 | 1.06 | 0.118 | 0.134", "0.75 | 1.59 | 0.261 | 0.034", "1.00 | 2.12 | (0.437) | 0.000", "1.51 | 3.20 | (0.634) | 0.149", "2.01 | 4.27 | – | 0.610", "2.52 | 5.35 | – | 1.408", "3.05 | 6.47 | – | 2.607"]}, "host_crystal": {"primitive_cell_Å": ["3.1839 0.0000 0.0000", "-1.5920 2.7574 0.0000", "0.0000 0.0000 5.1846"], "supercell_matrix": [[3, -1, 1], [-2, -3, 2], [1, -2, -2]], "nearest_image_Å": 12.6, "means_over_directions_in_r²SCAN": {"optical_permittivity": 5.43, "static_permittivity": 9.95, "mean_longitudinal_optical_phonon_meV": 91}, "masses_of_one_band_and_valley_in_HSE06": {"electron": {"density_of_states": 0.2, "harmonic_mean": 0.2}, "hole": {"density_of_states": 1.4, "harmonic_mean": 0.51}}}, "notes_on_the_results": {"notes_with_values_in_HSE06_unless_they_name_another_method": ["In the search for starts K_Ga(0) had another spin within 0.1 eV, so its spin is undecided.", "In HSE06 the range of the electron's barrier includes an extension from a point at which two orbitals seem to mix, which tends to be too high.", "In HSE06 the range of the hole's barrier includes an extension from a point at which two orbitals seem to mix, which tends to be too high.", "In HSE06 the carrier changes its orbital on the defect between the minima. The curves keep to one orbital, so barriers beyond that change are less sure.", "In r²SCAN the carrier moves to other atoms on the way to the conduction band, and the curves follow it. Its first orbital might give a lower barrier."]}, "run_times": ["HSE06 relaxation and search for lower electronic states in our DFT code, 3 runs (156 atoms): 31 to 43 s each on one H200.", "HSE06 in our DFT code: both charges' relaxations, the points of both curves, and the searches for lower electronic states (156 atoms): 190 s on one H200.", "HSE06 relaxation of the perfect supercell, and band edges in the primitive cell, in our DFT code (156 atoms): 19 s on one H200.", "HSE06 electron–phonon couplings with the band edges in our DFT code (156 atoms): 146 s on one H200.", "DD-r²SCAN in our DFT code: both charges' relaxations, the points of both curves, and the searches for lower electronic states (156 atoms): 248 s on one H200.", "DD-r²SCAN relaxation of the perfect supercell, and band edges in the primitive cell, in our DFT code (156 atoms): 17 s on one H200.", "HISS in our DFT code: both charges' relaxations, the points of both curves, and the searches for lower electronic states (156 atoms): 245 s on one H200.", "HISS relaxation of the perfect supercell, and band edges in the primitive cell, in our DFT code (156 atoms): 28 s on one H200.", "r²SCAN in our DFT code: both charges' relaxations, the points of both curves, and the searches for lower electronic states (156 atoms): 1,328 s on 32 vCPUs (Intel Xeon).", "r²SCAN relaxation of the perfect supercell, and band edges in the primitive cell, in our DFT code (156 atoms): 12 s on one H200."]}